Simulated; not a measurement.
{"formula": "Rb3Pb2NpS6", "space_group": "C2/m", "property": "altermagnetism and spin splitting", "method": {"name": "r²SCAN+rVV10", "program": "dft", "known_error": "Its classing of a given order agreed with a second analysis for all 137 antiferromagnets in our tests, so it is as sure as the calculated order and structure."}, "notes": ["In the calculated order, spins are opposed in half of the Np–Np pairs at 7.30 Å and in all at 7.34 Å. The real crystal's pattern can be another.", "The values leave out spin–orbit coupling.", "The remaining notes are on the crystal's structure and ground state.", "A partly filled 5f shell has several states in r²SCAN, and a calculation can end in one that is up to 0.1 eV per atom above the lowest, with another gap and another ranking of the magnetic orders.", "The moments on neptunium are the spins alone, without the orbital moment, which opposes the spin and is usually as large or larger. The real moments on neptunium, and their order, may be quite different, or they may vanish.", "r²SCAN puts the filled 5f levels of neptunium too high and the empty ones too low, so the real gap may be much wider than r²SCAN's.", "With spin–orbit coupling a gap in r²SCAN+rVV10 is usually too narrow, so it needn't be nearer the real one than the gap without.", "r²SCAN+rVV10 can choose the wrong magnetic order, or give one to a crystal that really has none."], "structure": {"cell": {"a": 7.336, "b": 12.614, "c": 7.839, "beta": 107.78}, "sites": [["Rb", "2a", 0, 0, 0], ["Rb", "4g", 0, 0.3226, 0], ["Pb", "4h", 0, 0.1667, 0.5], ["Np", "2d", 0, 0.5, 0.5], ["S", "4i", 0.2681, 0, 0.6996], ["S", "8j", 0.2171, 0.3497, 0.6978]], "relaxed_in": "r²SCAN+rVV10", "starting_structure": "a calculated one from the Alexandria database"}, "values": {"is_altermagnet": false, "largest_spin_moment_within_a_sphere_μB": 2.42}, "ground_state": {"method": "r²SCAN+rVV10", "program": "dft", "energy_above_hull_meV_per_atom": 0, "magnetic_order": "antiferromagnetic"}, "notes_on_the_results": {"notes": ["It isn't an altermagnet, since a translation takes one spin's atoms to the other's, which makes the two spins' bands the same at every k-point. None of the orders that were searched is one."]}}